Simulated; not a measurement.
{"formula": "Sr(HF2)2", "space_group": "Fddd", "property": "refractive index and optical absorption", "method": {"name": "r²SCAN by independent particles, moved to HSE06's gap, without excitons, local fields, phonons or spin–orbit coupling", "program": "dft", "known_error": "In our tests on 54 crystals with direct gaps over 1.2 eV, it missed the refractive index measured below the gap by 3% on average, while Abbe numbers were about a quarter too high, and absorption near the edge was often only half the measured."}, "notes": ["The onsets rest on HSE06's gap, which is too narrow in such halides, and leave out excitons, which lower a real edge and so take back part of that error. In our tests on five, that gap lay from 1.5 eV under the measured edge of absorption to 0.3 above it.", "The remaining notes are on the crystal's structure and ground state.", "The gap of a halide in r²SCAN is typically 25 to 35% too narrow, by our tests."], "values": {"refractive_index_at_long_wavelengths": 1.38, "electronic_permittivity": 1.91, "refractive_index_at_589_nm": 1.39, "refractive_index_at_589_nm_by_polarisation": {"along a": 1.41, "along b": 1.39, "along c": 1.36}, "birefringence_at_long_wavelengths": 0.048, "birefringence_at_589_nm": 0.049, "abbe_number": 120, "onset_of_direct_absorption_at_1_per_μm_eV": 10.05, "onset_above_band_gap_eV": 0.26, "onset_of_direct_absorption_at_10_per_μm_eV": 10.62, "direct_absorption_at_589_nm_per_μm": 0, "efficiency_of_an_ideal_solar_cell_0.5_μm_thick_by_direct_absorption_percent": 0.0}, "structure": {"origin_choice": 2, "cell": {"a": 5.701, "b": 10.721, "c": 11.278}, "sites": [["Sr", "8a", 0.125, 0.125, 0.125], ["H", "16g", 0.125, 0.125, 0.5022], ["F", "32h", 0.0299, 0.3083, 0.9964]], "relaxed_in": "r²SCAN", "starting_structure": "a calculated one, made by putting other elements into a structure from the Materials Project or the Crystallography Open Database and relaxing it with the learned potential PET-OMat"}, "ground_state": {"method": "r²SCAN", "program": "dft", "energy_above_hull_meV_per_atom": 0, "magnetic_order": "none"}, "notes_on_the_results": {"notes": ["Every transition is moved up by 1.46 eV, which makes the least direct gap 9.78 eV, as in HSE06. That is also its band gap.", "The transition across r²SCAN's least direct gap, at Γ, is forbidden or nearly so: its Kane energy 2|p|²/m is under 0.01 eV. The first transition at that point whose mean Kane energy is 1 eV or more lies 0.26 eV higher.", "Some polarisation reaches 1 per μm at 10.01 eV, and at 10.28 eV all of them do, a spread of 0.27 eV. By axis, it is first reached at 10.01 eV along a, 10.08 eV along b and 10.28 eV along c.", "Up to 17 eV, the mean ε₂, smoothed by 0.1 eV, has a peak of 2.5 at 13.8 eV."]}, "run_times": {"this_property": ["HSE06 single point with band energies (14 atoms, 45 k-points, bands at 4 k-points): 9 s on 16 vCPUs (AMD EPYC).", "r²SCAN single point with independent-particle optics (14 atoms, 96 k-points, 48-point k-mesh for the optics, 97 bands, k·p interpolation between the k-points): 43 s on 4 vCPUs (AMD EPYC).", "r²SCAN single point with independent-particle optics (14 atoms, 96 k-points, 1 k-point for the optics, 42 empty bands): 8 s on 4 vCPUs (AMD EPYC).", "Together these used 5.8 vCPU-minutes."]}}